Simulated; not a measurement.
{"material": "amorphous SiO₂/largely crystalline HfO₂ with an oxide layer of 75% Ba and 25% B", "family": "dipole layers between amorphous silica and largely crystalline hafnia", "design": {"dopant": "B", "codopant": "Ba", "share": 75}, "added_cations_1e14_per_cm2": {"B": 1.81, "Ba": 5.44}, "method": "Learned potentials made this structure. NEP89 quenched the two films, and PET-MAD relaxed them, and then, with every mass set to 25 u, melted the middle of the stack at 5000 K, held it at 3200 K for 4.5 ps, cooled it to 1400 K in 9 ps and then to 100 K, and relaxed it. r²SCAN at 500 eV (PAW, Γ point, dipole correction) then relaxed it for up to 12 steps, towards 0.12 eV/Å. Atoms tagged 0 stayed where the potentials put them, and those tagged 2 moved as one body. The undoped stacks' and crystalline oxides' values were calculated beforehand in the DFT code, with the same PAW files. A threshold shift is the vacuum step of a blank, which is the same stack with a layer of HfO₂, less this stack's.", "check_against_measurements": "This method missed its check: for six elements, differences between mean shifts were 0.32 V off, where 0.25 was allowed and predicting no change gives 0.44. That supports a large change's direction, and not its size. The other quantities are unchecked. No measured shift was compared for B. No measured shift was compared for Ba.", "limits": "There is no silicon channel, gate metal or fixed charge, and the layer was put at the interface by hand. The potentials have no explicit long-range electrostatics. PET-MAD's energies favour large dipoles more than r²SCAN's do, so it probably exaggerates differences between layers. The slab's free faces can set its gap. The melt's height is fixed by an assumed volume for each oxide, which the added thickness mostly repeats.", "note": "This is one small glass. Its step scatters from glass to glass by 0.6 to 1.2 V, depending on the layer, so only the mean of many is a prediction. A state's shares are as the DFT code divides it among the atoms, and another division would give other shares.", "zero_of_the_shifts": "The blank only adds HfO₂ to HfO₂, which should shift nothing, yet its vacuum step lies 0.26 ± 0.05 V from that of the stack with no layer, for an unknown cause. So the zero of these shifts is unsure by about that much, and those from the blank were mostly more negative than the measured ones.", "threshold_shift_of_all_cells_V": {"mean": -1.201, "standard_error": 0.093, "cells": 127, "mean_from_the_stack_with_no_layer": -0.94}, "r2SCAN": {"vacuum_step_hafnia_less_silica_eV": 1.475, "slab_gap_eV": 2.625, "highest_filled_state_shares": {"O": 0.95, "Si": 0.0, "Hf": 0.04, "Ba": 0.0, "B": 0.0}, "lowest_empty_state_shares": {"O": 0.68, "Si": 0.24, "Hf": 0.0, "Ba": 0.08, "B": 0.0}, "threshold_shift_V": -3.059, "largest_force_left_eV_per_angstrom": 0.077, "dopants": {"B": {"effective_coordination_number": 2.45, "oxygen_bond_angstrom": 1.323, "share_of_its_oxygens_on_Si": 0.0, "share_of_its_oxygens_on_Hf": 0.6}, "Ba": {"effective_coordination_number": 4.82, "oxygen_bond_angstrom": 2.645, "share_of_its_oxygens_on_Si": 0.36, "share_of_its_oxygens_on_Hf": 0.56}}, "Si_O_Si_bridges": 46, "oxygens_on_one_Si": 4, "O_O_bonds": 0}, "structure_from_the_learned_potentials": {"cell_angstrom": [10.5, 10.5, 29.0], "elements": "O O Si O O O O Si O O O Si O O O Si O Si Si O O O O O O O Si O Si Si O O O Si O O Si O Si O Si O O O O Si O O Si O Si O O O O Si O O Si O O Si Si O O Si Si O Si Si O O O Hf O Hf O Hf Hf Hf Hf Hf O O O O O Hf O O O O O O O Hf O Hf O Hf O Hf O O Hf O Hf O Hf O O O Hf O O O O Hf O O O O O Hf O Hf Hf O O O Hf O Hf O O O O Hf O Hf O O O O Ba Ba Ba O O O Ba O Ba O B O O O B Ba O", "tags": "01110110011110011111010011011001010100000110011000001100011110110000110111122212122222121112121122212221112212111122212212121121121111112222212111111111111111111", "positions_angstrom": [[8.967, 6.445, 8.043], [9.326, 0.243, 13.374], [1.27, 3.506, 11.914], [4.946, 6.801, 9.627], [9.405, 0.626, 7.929], [8.633, 6.315, 12.292], [9.194, 4.914, 10.135], [9.169, 3.607, 6.174], [5.308, 5.463, 5.215], [5.251, 3.32, 12.954], [7.755, 9.0, 12.283], [7.628, 7.506, 11.719], [3.759, 7.98, 11.752], [7.286, 8.563, 7.807], [1.901, 3.538, 7.456], [1.705, 0.803, 11.169], [8.589, 0.315, 10.589], [2.05, 4.315, 8.867], [9.649, 10.486, 9.411], [2.825, 9.486, 9.514], [4.008, 9.13, 7.296], [3.623, 4.694, 8.977], [6.119, 5.39, 7.648], [0.86, 5.498, 8.716], [4.152, 9.642, 13.858], [7.075, 1.256, 12.541], [3.455, 10.267, 8.291], [5.685, 2.342, 10.636], [3.797, 9.563, 12.335], [6.698, 5.622, 6.096], [3.082, 10.198, 5.134], [0.609, 0.292, 10.058], [2.336, 0.606, 7.467], [8.264, 0.118, 12.239], [7.866, 4.524, 5.749], [0.953, 1.93, 12.071], [9.377, 0.523, 6.302], [7.292, 7.122, 5.74], [1.704, 3.716, 5.853], [3.676, 7.601, 5.0], [1.979, 0.696, 5.872], [2.202, 10.04, 12.087], [6.134, 6.998, 12.089], [3.804, 6.419, 7.18], [4.608, 0.813, 8.814], [4.08, 4.489, 13.012], [4.818, 10.409, 11.378], [8.884, 2.026, 5.85], [8.414, 7.812, 8.717], [9.402, 3.874, 7.759], [4.685, 5.792, 8.371], [0.396, 0.261, 5.725], [1.574, 3.782, 10.322], [2.516, 3.898, 12.881], [2.661, 4.949, 5.29], [9.754, 5.168, 8.664], [0.123, 4.007, 5.492], [10.392, 4.322, 12.341], [6.45, 2.674, 12.049], [4.15, 5.365, 11.614], [7.745, 7.45, 10.12], [7.172, 8.71, 6.173], [8.947, 4.787, 11.72], [3.026, 1.614, 10.661], [8.358, 9.813, 5.804], [4.127, 9.036, 5.679], [3.829, 6.07, 5.597], [2.122, 2.226, 5.296], [4.766, 6.796, 11.249], [4.58, 1.175, 10.381], [5.762, 9.239, 5.507], [9.659, 8.835, 9.09], [9.255, 7.119, 18.182], [7.377, 3.12, 18.712], [0.307, 6.979, 15.078], [3.853, 9.383, 22.465], [0.352, 5.502, 23.945], [2.1, 1.547, 23.568], [3.861, 8.335, 18.478], [7.349, 4.139, 22.475], [5.607, 5.806, 19.833], [2.102, 6.799, 23.573], [9.092, 5.55, 21.994], [7.354, 7.947, 24.0], [9.089, 0.299, 21.982], [0.351, 7.945, 23.996], [3.871, 9.63, 20.301], [0.351, 4.136, 22.471], [7.331, 9.634, 20.274], [1.948, 7.115, 18.249], [7.329, 1.656, 20.09], [5.604, 8.269, 22.184], [8.936, 4.451, 18.373], [2.1, 5.548, 21.99], [9.149, 9.688, 18.362], [0.348, 8.376, 18.734], [7.349, 2.694, 23.998], [7.351, 9.385, 22.465], [9.098, 3.023, 22.182], [9.098, 5.824, 19.869], [9.1, 8.269, 22.181], [0.35, 9.384, 22.467], [7.346, 0.252, 23.94], [0.346, 4.408, 20.193], [7.332, 8.364, 18.379], [0.343, 9.64, 20.35], [9.097, 1.549, 23.568], [5.6, 3.023, 22.184], [2.085, 0.56, 19.857], [5.603, 5.551, 21.992], [0.334, 6.969, 20.209], [2.059, 9.686, 18.389], [0.355, 3.168, 18.42], [5.594, 4.312, 18.489], [3.853, 0.249, 23.938], [2.103, 3.02, 22.179], [0.352, 2.692, 23.991], [9.109, 0.552, 19.851], [5.598, 0.3, 21.98], [3.852, 7.944, 23.996], [7.368, 4.395, 20.368], [2.102, 8.27, 22.181], [7.37, 6.904, 19.948], [5.603, 6.798, 23.578], [5.58, 9.629, 18.322], [3.819, 3.116, 18.689], [5.599, 1.545, 23.568], [9.085, 1.924, 18.211], [3.883, 1.645, 20.055], [0.343, 0.252, 23.938], [5.611, 0.41, 19.861], [0.411, 9.311, 16.021], [2.086, 5.8, 19.878], [4.335, 2.812, 16.525], [2.103, 1.914, 18.201], [0.348, 1.646, 20.015], [7.348, 5.502, 23.956], [9.1, 6.8, 23.577], [3.848, 2.692, 23.998], [3.851, 4.136, 22.472], [2.098, 0.297, 21.985], [5.594, 7.094, 18.158], [3.851, 5.502, 23.947], [3.837, 6.883, 19.997], [8.886, 5.322, 16.049], [1.446, 7.85, 10.33], [8.606, 0.374, 15.917], [5.65, 1.804, 18.149], [7.488, 8.519, 16.408], [0.302, 3.803, 16.529], [2.802, 0.24, 15.982], [2.245, 4.429, 18.373], [5.474, 7.732, 15.09], [4.227, 5.423, 14.269], [5.615, 2.536, 16.884], [3.635, 8.418, 16.512], [7.689, 3.785, 11.976], [3.823, 4.381, 20.364], [0.351, 8.16, 15.514], [2.34, 5.414, 16.032], [6.868, 2.908, 16.501]]}, "structure_after_r2SCAN": {"cell_angstrom": [10.5, 10.5, 29.0], "elements": "O O Si O O O O Si O O O Si O O O Si O Si Si O O O O O O O Si O Si Si O O O Si O O Si O Si O Si O O O O Si O O Si O Si O O O O Si O O Si O O Si Si O O Si Si O Si Si O O O Hf O Hf O Hf Hf Hf Hf Hf O O O O O Hf O O O O O O O Hf O Hf O Hf O Hf O O Hf O Hf O Hf O O O Hf O O O O Hf O O O O O Hf O Hf Hf O O O Hf O Hf O O O O Hf O Hf O O O O Ba Ba Ba O O O Ba O Ba O B O O O B Ba O", "tags": "01110110011110011111010011011001010100000110011000001100011110110000110111122212122222121112121122212221112212111122212212121121121111112222212111111111111111111", "positions_angstrom": [[8.967, 6.445, 8.043], [9.501, 0.109, 13.221], [1.276, 3.439, 11.886], [4.957, 6.777, 9.626], [9.405, 0.626, 7.929], [8.623, 6.246, 12.277], [9.193, 4.883, 10.125], [9.169, 3.607, 6.174], [5.308, 5.463, 5.215], [5.276, 3.188, 12.91], [7.771, 8.942, 12.268], [7.63, 7.45, 11.724], [3.751, 7.902, 11.718], [7.286, 8.563, 7.807], [1.901, 3.538, 7.456], [1.736, 0.749, 11.156], [8.579, 0.249, 10.537], [2.048, 4.315, 8.869], [9.669, 10.457, 9.392], [2.805, 9.46, 9.484], [4.008, 9.13, 7.296], [3.622, 4.688, 8.957], [6.119, 5.39, 7.648], [0.86, 5.498, 8.716], [4.232, 9.524, 13.822], [7.165, 1.173, 12.555], [3.455, 10.267, 8.291], [5.774, 2.231, 10.625], [3.845, 9.48, 12.321], [6.698, 5.622, 6.096], [3.082, 10.198, 5.134], [0.628, 0.241, 10.042], [2.336, 0.606, 7.467], [8.335, 0.035, 12.199], [7.866, 4.524, 5.749], [0.936, 1.871, 12.008], [9.377, 0.523, 6.302], [7.292, 7.122, 5.74], [1.704, 3.716, 5.853], [3.676, 7.601, 5.0], [1.979, 0.696, 5.872], [2.252, 9.99, 12.067], [6.138, 6.943, 12.069], [3.804, 6.419, 7.18], [4.608, 0.813, 8.814], [4.112, 4.36, 12.974], [4.85, 10.315, 11.335], [8.884, 2.026, 5.85], [8.414, 7.812, 8.717], [9.402, 3.874, 7.759], [4.685, 5.792, 8.371], [0.396, 0.261, 5.725], [1.573, 3.732, 10.292], [2.543, 3.794, 12.822], [2.661, 4.949, 5.29], [9.754, 5.168, 8.664], [0.123, 4.007, 5.492], [10.41, 4.268, 12.31], [6.511, 2.571, 12.053], [4.201, 5.266, 11.588], [7.775, 7.426, 10.121], [7.172, 8.71, 6.173], [8.96, 4.73, 11.712], [3.07, 1.568, 10.688], [8.358, 9.813, 5.804], [4.127, 9.036, 5.679], [3.829, 6.07, 5.597], [2.122, 2.226, 5.296], [4.768, 6.719, 11.249], [4.62, 1.116, 10.393], [5.762, 9.239, 5.507], [9.679, 8.815, 9.045], [9.198, 6.714, 18.01], [7.314, 2.727, 18.546], [0.2, 6.614, 14.805], [3.789, 8.979, 22.286], [0.287, 5.098, 23.766], [2.036, 1.142, 23.39], [3.788, 7.95, 18.336], [7.284, 3.735, 22.296], [5.546, 5.413, 19.663], [2.037, 6.394, 23.394], [9.027, 5.145, 21.815], [7.289, 7.542, 23.821], [9.025, -0.106, 21.803], [0.287, 7.54, 23.817], [3.806, 9.237, 20.108], [0.286, 3.732, 22.292], [7.267, 9.237, 20.074], [1.872, 6.716, 18.086], [7.254, 1.262, 19.911], [5.54, 7.864, 22.006], [8.882, 4.048, 18.208], [2.036, 5.144, 21.811], [9.104, 9.301, 18.203], [0.283, 7.976, 18.588], [7.284, 2.29, 23.819], [7.286, 8.981, 22.286], [9.033, 2.618, 22.003], [9.04, 5.425, 19.71], [9.036, 7.864, 22.002], [0.286, 8.98, 22.288], [7.281, -0.152, 23.761], [0.284, 4.021, 20.012], [7.284, 7.984, 18.257], [0.279, 9.266, 20.176], [9.032, 1.144, 23.389], [5.535, 2.618, 22.005], [2.015, 0.173, 19.695], [5.538, 5.146, 21.813], [0.268, 6.582, 20.057], [1.98, 9.296, 18.228], [0.291, 2.792, 18.255], [5.536, 3.934, 18.308], [3.788, -0.155, 23.759], [2.038, 2.615, 22.0], [0.287, 2.288, 23.812], [9.053, 0.167, 19.692], [5.534, -0.105, 21.801], [3.787, 7.539, 23.817], [7.304, 4.005, 20.181], [2.037, 7.865, 22.002], [7.311, 6.516, 19.777], [5.538, 6.394, 23.399], [5.511, 9.252, 18.124], [3.753, 2.732, 18.508], [5.534, 1.14, 23.389], [9.019, 1.526, 18.033], [3.829, 1.254, 19.86], [0.278, -0.153, 23.759], [5.542, 0.025, 19.68], [0.325, 8.914, 15.82], [2.02, 5.401, 19.718], [4.282, 2.464, 16.328], [2.042, 1.521, 18.022], [0.284, 1.276, 19.829], [7.283, 5.098, 23.777], [9.035, 6.395, 23.398], [3.783, 2.287, 23.819], [3.787, 3.731, 22.293], [2.034, -0.108, 21.806], [5.541, 6.719, 17.974], [3.786, 5.097, 23.768], [3.773, 6.49, 19.816], [8.781, 4.935, 15.924], [1.38, 7.897, 10.494], [8.57, 0.021, 15.854], [5.592, 1.425, 17.943], [7.496, 8.176, 16.272], [0.234, 3.424, 16.351], [2.702, -0.083, 15.904], [2.174, 4.037, 18.198], [5.442, 7.477, 15.095], [4.251, 5.253, 14.246], [5.56, 2.179, 16.693], [3.506, 8.039, 16.362], [7.724, 3.706, 11.958], [3.759, 3.988, 20.173], [0.242, 7.777, 15.29], [2.252, 5.116, 15.926], [6.817, 2.553, 16.31]]}, "run_times": ["melt and quench of 2 cells with the learned potential PET-MAD, 64 runs (161 atoms): 2,412 to 5,776 s each on 4 vCPUs (AMD EPYC, Intel Xeon).", "r²SCAN relaxation, 127 runs (161 atoms): 145 to 1,361 s each on 16 vCPUs (AMD EPYC, Intel Xeon).", "HSE06 single point, 4 runs (161 atoms): 415 to 1,049 s each on 16 vCPUs (AMD EPYC, Intel Xeon)."]}